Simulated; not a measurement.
{"formula": "WRu3", "space_group": "Pm-3m", "property": "surface energy and work function", "of": {"face": "(1 1 0)", "termination": "half a plane of Ru, with WRu at 1.36 Å beneath it as cut"}, "method": {"name": "r²SCAN on a slab", "program": "dft", "known_error": "In our r²SCAN tests, work functions were 0.2 eV too low on average and up to 0.7 (37 faces of 16 crystals), and five elements' mean surface energies within 21% of measurement; compounds' are untested."}, "notes": ["The surface stress is rough: in our test on one face of a metal, it went from 0.8 to 1.9 N/m with the mesh and the thickness.", "The cut leaves half of one plane on each side, and a face that ends in a whole plane can have very different values.", "The cut breaks 28.9 Ru–Ru (2.71 Å) and 28.9 W–Ru (2.71 Å) bonds per nm², for the two new faces together.", "The slab is bare and stoichiometric. A learned potential (PET-OMat) chose its cut and starting positions, from which r²SCAN relaxed it. A reconstruction may have been missed, and no other thickness was tried.", "The values leave out spin–orbit coupling."], "caution": "The crystal's structure or ground state is in some doubt; see the notes after the results.", "structure": {"cell": {"a": 3.833}, "sites": [["W", "1a", 0, 0, 0], ["Ru", "3c", 0, 0.5, 0.5]], "relaxed_in": "r²SCAN", "starting_structure": "a calculated one from the Alexandria database", "slab": {"atoms": 48, "thickness_A": 16.3, "surface_cell": {"a": 5.42, "b": 7.67, "gamma": 90.0}}}, "values": {"surface_energy_J_per_m2": 3.03, "work_function_eV": 4.34, "tensile_surface_stress_averaged_over_directions_N_per_m": 1.8, "outer_atoms_move_out_from_slab_middle_A": {"Ru": -0.16}}, "ground_state": {"method": "r²SCAN", "program": "dft", "energy_above_hull_meV_per_atom": 38, "magnetic_order": "none"}, "notes_on_the_results": {"notes": ["Another cut of this face gives 3.05 J/m², as the mean of its two sides.", "The remaining notes are on the crystal's structure and ground state.", "The crystal lies 38 meV per atom above another structure of this formula, one from the Materials Project in space group P6_3/mmc."]}, "run_times": {"this_property": ["The learned potential PET-OMat, first guess at the structure, which DFT may not use (4 atoms): 9 s on 4 vCPUs (AMD EPYC).", "The learned potential PET-OMat, screening and relaxations of candidate slabs, 3 runs (at most 112 atoms): from 28 s (1 face) to 58 s (8 faces) on 16 vCPUs, summing to 1.9 min.", "r²SCAN relaxation in a fixed cell, 4 runs (cell with vacuum): from 21 s (24 atoms, 70 k-points, 5 steps) to 81 s (48 atoms, 35 k-points, 6 steps) on 16 vCPUs, summing to 2.7 min.", "r²SCAN single point, 3 runs (cell with vacuum): from 28 s (24 atoms, 150 k-points) to 2.0 min (48 atoms, 80 k-points) on 16 vCPUs, summing to 2.9 min.", "r²SCAN single point, 5 runs: from 9 s (4 atoms, 3,000 k-points) to 41 s (16 atoms, 225 k-points, cell with vacuum) on 4 vCPUs (AMD EPYC), summing to 2.0 min.", "Together these used 2.2 vCPU-hours.", "These runs were for 4 cuts of its faces together."]}}